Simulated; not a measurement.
{"formula": "La8Au2Ga", "space_group": "C2/m", "property": "relaxed structure and formation energy", "method": {"name": "r²SCAN", "program": "our DFT code", "known_error": "On alloys and other crystals with few anions or none in our tests, it missed measured formation enthalpies by 0.05 eV per atom and volumes by 1.5% on average. Its competing phases and elements may have used any of our builds. Put on one zero, their energies agreed within 0.13 meV per atom in nine of ten, but about one magnetic run in fifty ended in another state."}, "notes": ["A learned potential took the relaxation's first steps, and DFT finished it. No distortion of lower symmetry was looked for, except any that an order of spins or orbitals brings, so the crystal may be unstable against one.", "The values with spin–orbit coupling rest on a further run, with no atom moved. All the others leave it out. In our tests on six compounds, our DFT code and VASP differed by 0.01 eV per atom on average in the coupling's effect on the formation energy.", "The hull is built from a list of measured and predicted phases of these elements, in the same method. Most of those were relaxed by a learned potential and then loosely by DFT, which in a few left the potential's cell as it was.", "In our tests the cohesive energies of 22 transition metals missed by 0.4 eV per atom on average, and a compound carries its elements' errors in proportion.", "The states at the Fermi level are averaged over about 0.1 eV.", "A label such as La1 counts that element's sites, in the structure's order.", "The formation energy is relative to double hcp La, fcc Au and α-Ga.", "Our list of phases has no other structure of this formula, so none was compared."], "structure": {"cell": {"a": 19.23, "b": 5.241, "c": 7.287, "beta": 110.51}, "sites": [["La", "4i", 0.0863, 0, 0.4695], ["La", "4i", 0.1713, 0, 0.9992], ["La", "4i", 0.304, 0, 0.6571], ["La", "4i", 0.482, 0, 0.2263], ["Au", "4i", 0.3294, 0, 0.2675], ["Ga", "2a", 0, 0, 0]], "relaxed_in": "r²SCAN", "before_relaxation": {"source": "a calculated one from the Alexandria database", "space_group": "C2/m", "cell": {"a": 19.167, "b": 5.276, "c": 7.28, "beta": 110.2}, "sites": [["La", "4i", 0.0879, 0, 0.4691], ["La", "4i", 0.1704, 0, 0.9972], ["La", "4i", 0.3033, 0, 0.6629], ["La", "4i", 0.4818, 0, 0.2254], ["Au", "4i", 0.3289, 0, 0.2706], ["Ga", "2a", 0, 0, 0]]}}, "values": {"formation_energy_eV_per_atom": -0.46, "energy_above_hull_meV_per_atom": 23, "cohesive_energy_eV_per_atom": 4.2, "band_gap_eV": 0.0, "states_at_fermi_level_per_eV_per_atom": 0.86, "unenhanced_sommerfeld_coefficient_mJ_per_K2_per_mol_of_atoms": 2.02, "density_g_per_cm3": 7.6, "volume_Å3_per_atom": 31.26, "magnetic_order": "none", "formation_energy_with_spin_orbit_eV_per_atom": -0.474, "band_gap_with_spin_orbit_eV": 0.0, "states_at_fermi_level_with_spin_orbit_per_eV_per_atom": 0.85, "dimensions_of_bonding": 3, "is_polar": false, "nearest_neighbours_Å": {"La–Au": 2.98, "La–Ga": 3.18}, "neighbours": {"La1": "1 Ga at 3.24 Å, 2 Au at 3.31 Å and 9 La at 3.40 to 3.94 Å", "La2": "3 Au (1 at 2.98 and 2 at 3.26 Å), 1 Ga at 3.30 Å and 7 La at 3.54 to 4.00 Å", "La3": "3 Au (1 at 3.04 and 2 at 3.84 Å) and 8 La at 3.54 to 3.92 Å", "La4": "1 Au at 3.05 Å, 2 Ga at 3.18 Å and 9 La at 3.40 to 3.94 Å", "Au": "9 La (7 at 2.98 to 3.31 and 2 at 3.84 Å)", "Ga": "8 La (4 at 3.18, 2 at 3.24 and 2 at 3.30 Å) [cube]"}, "lowest_mixture_of_other_formulas": [{"formula": "La2Au", "space_group": "Pnma", "share_of_atoms": 0.545, "formation_energy_eV_per_atom": -0.632, "structure_is_from": "the Materials Project"}, {"formula": "La3Ga", "space_group": "P2_1/c", "share_of_atoms": 0.364, "formation_energy_eV_per_atom": -0.38, "structure_is_from": "our own calculations"}, {"formula": "La", "share_of_atoms": 0.091}], "energy_above_that_mixture_meV_per_atom": 23}, "notes_on_the_results": {"notes": ["No lower state came from starting with parallel or opposed spins. The first, coarse run had moments, which died in the relaxation."]}, "run_times": {"relaxation_and_ground_state": ["The learned potential PET-MAD, first guess at the structure, which DFT may not use (11 atoms): 14 s on 4 vCPUs (AMD EPYC).", "Our DFT code, r²SCAN single point, 2 runs (11 atoms): 25 s (120 k-points, light settings) and 47 s (36 k-points, spin-polarised) on 4 vCPUs (AMD EPYC).", "Our DFT code, r²SCAN single point, 20 runs (11 atoms): from 14 s to 30 s (both of those: 120 k-points, spin-polarised, light settings) on 16 vCPUs (AMD EPYC), summing to 6.9 min.", "Our DFT code, r²SCAN relaxation, 2 runs (11 atoms, 120 k-points, spin-polarised, 10 steps): 1.8 to 2.4 min each on 16 vCPUs (AMD EPYC).", "Our DFT code, r²SCAN single point with band energies (11 atoms, 144 k-points, bands at 204 k-points): 45 s on 16 vCPUs (AMD EPYC).", "Our DFT code, r²SCAN single point with density of states (11 atoms, 72 k-points, 576-point k-mesh for the density of states): 14 s on 16 vCPUs (AMD EPYC).", "Our DFT code, r²SCAN+SOC single point with density of states (11 atoms, 72 k-points, 576-point k-mesh for the density of states): 2.0 min on 16 vCPUs (AMD EPYC).", "Together these used 3.8 vCPU-hours."]}}